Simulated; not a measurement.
{"property": "hyperfine couplings of a paramagnetic defect, as ESR and ENDOR would see them", "host": "α-quartz SiO₂", "formula": "SiO2", "defect": "Hf on a site of Si next to a vacancy of O", "symbol": "Hf_Si–v_O", "charge": -1, "spin_S": "1/2", "method": "Every coupling is calculated by DFT, and not measured, in the plane-wave PAW program VASP 6.6.1 (a patched build), with the tensors as in Szász, Hornos, Marsman and Gali (Phys. Rev. B 88, 075202). Each is under its method's name: the screened hybrid HSE06; DD-PBE0, an unscreened hybrid with a share of 1/ε∞ = 0.417 of exact exchange (with ε∞ from r²SCAN in our DFT code); the meta-GGA r²SCAN; or the GGA PBEsol. With less exact exchange a trapped carrier tends to spread further. The cell has 144 sites, on r²SCAN's lattice from our DFT code, with the Γ point alone, a cutoff of 400 eV and the PAW files Hf_sv, O and Si_GW. The starting structure and the spin came from an earlier search over sites, shapes and spins, in r²SCAN and HSE06 in our DFT code. HSE06 relaxed it at that spin, aiming at forces under 0.05 eV/Å. Each method was then made self-consistent at that one structure and spin, from HSE06's orbitals. The contact term includes VASP's perturbative term for the core's polarisation at O, which VASP finds with a GGA's potential in every method. It leaves out the frozen core's polarisation at Hf and Si. No quadrupole coupling is given for Hf, as the field gradient there depends too much on the PAW file or on spin–orbit coupling. The calculation is scalar-relativistic, with no spin–orbit coupling, and so has no g shift and no orbital term. It has no vibrations either. Nuclear spins, moments and abundances are from EasySpin's table, after Stone (IAEA INDC(NDS)-0658 and 0650).", "lab_check": "Couplings of a host's own d metal, or of a guest like it, with spin in its d shell are hardly checked, and may be as poor as those of other transition metals. For transition-metal guests' own nuclei, the method missed its check against 28 measured couplings: HSE06's median error in a coupling's size was 39%, with 8 within 30%. DD-PBE0's was 39%, r²SCAN's 51% and PBEsol's 48%. Even the 16 d³ and d⁵ ions of V to Fe, which have little orbital moment, were all too small in size in HSE06, by 30 to 57%. The 5 d⁷ and d⁸ ions of Co, Ni and Cu, whose orbital term is left out, were all too large, by 15 to 216%. For nuclei other than transition-metal guests' own, the method passed its check against 73 measured couplings of 45 centres: HSE06's median error in a coupling's size was 7%, with 65 within 30%. DD-PBE0's was 7%, r²SCAN's 10% and PBEsol's 19%. HSE06's median error in 16 measured quadrupole couplings' sizes was 8%, and 58 of 71 centres had the point group of their source's model. Signs weren't checked, and many of the measured values were read from abstracts or from others' tables. Another 8 measured centres have no finished calculation.", "known_error": "In tests in HSE06 on a few centres, the largest coupling of the atom with the most spin changed by up to 7% in a cell twice as large (5 centres, in SiC, AlN, Si₃N₄ and HfO₂), by up to 3% with a higher cutoff and finer grids (9 centres), and by under 1% when relaxed further (10). In the first two of those tests, weaker couplings changed by up to 11% and 6%. All of those were at the Γ point. For five more centres in smaller cells of InGaZnO₄, In₂O₃ and ZnO, three of them at a mean-value point, the higher cutoff and finer grids changed none by over 4%. In narrower gaps the spin reaches further, and the errors are larger: for Se⁺ in Si, in PBEsol, 512 sites on a mesh changed the nearest Si's coupling by about 20%, and a weaker one by over a factor of two. Each PAW file was tested on a few small radicals or free ions, against all-electron X2C in PySCF in the same functional, with the coupling's operator by our own code. Each isotope below has VASP's error in a for the worst test with s-like spin, and for the worst with pure p or d spin, whose a comes from polarisation alone, where there was such a test. Those errors are percentages of the all-electron HSE06 value, and a positive one lies on the side away from zero. With p or d spin, much of r²SCAN's and PBEsol's difference from HSE06 in a is this error in the core's treatment, so b and the atoms' spins compare the functionals more fairly. The field gradients weren't tested in that way. Quadrupole couplings of B, Zn, Ga, Ge and In may be somewhat off. Searching 61 defects again, with three times the random moves, found a lower state at 7 of their 183 stable charges (4%).", "definitions": "Couplings are for H = S·A·I, with the state's whole spin S, and include the sign of the isotope's magnetic moment. The isotropic part a is the contact term. The axial part b is half of the dipolar principal value of largest size, so an axial tensor has a + 2b along its axis and a − b across it. At g = 2, 28.0 MHz splits a line by 1 mT. Vzz is the electric field gradient's principal value of largest size, and η is |Vxx − Vyy|/|Vzz|. In the methods other than HSE06, b and Vzz are from the principal values whose axes lie nearest to HSE06's. An atom's spin is the net spin, in electrons, of all the space that is nearer to it than to any other atom, so a vacancy's is shared among its neighbours. The parts by angular momentum are those within its PAW sphere, which misses much of a diffuse orbital and can take in some of a neighbour's. Places are in Å from the defect's middle. They and the axes are in the Cartesian frame of the primitive cell below. A small v is a vacancy.", "notes": ["The search met a lower state, at this charge or another, in which the host had rearranged further or another defect had formed. That state wasn't taken as a start.", "Spin lies in the d shell of Hf. Except in high-spin d⁵ and octahedral d³, the missing orbital term can change its couplings by up to a factor of three, or even their sign."], "structure_in_HSE06": {"in_words": "One Hf lies 0.33 Å from a 4-fold site of Si, with 3 O at 1.96 to 1.97 Å and 1 Si at 2.62 Å. A 2-fold site of O is empty, 1.30 Å from the Hf.", "atoms_as_element_x_y_z_spin": ["Hf 0.26 -0.54 0.25 0.54", "Si -1.05 1.10 -1.32 0.17", "O 2.00 -0.24 1.10 0.01", "O 0.25 -2.05 -1.00 0.04", "O -0.76 -1.42 1.70 0.05"]}, "spin_on_all_atoms_by_element": {"HSE06": {"Hf": 0.54, "O": 0.27, "Si": 0.19}, "DD-PBE0": {"Hf": 0.56, "O": 0.26, "Si": 0.18}, "r²SCAN": {"Hf": 0.53, "O": 0.28, "Si": 0.19}, "PBEsol": {"Hf": 0.49, "O": 0.31, "Si": 0.2}}, "isotopes": {"¹⁷⁷Hf": {"I": "7/2", "γ/2π_MHz/T": 1.728, "Q_barn": 3.37, "natural_abundance_percent": 18.6, "tests_on_radicals": {"with pure d spin": "none", "with s-like spin": {"all_electron_a_in_HSE06_MHz": 511, "VASP's_error_percent": {"HSE06": 10, "r²SCAN": 10, "PBEsol": 12}}, "VASP's_error_in_b_in_HSE06_percent": -7}}, "²⁹Si": {"I": "1/2", "γ/2π_MHz/T": -8.465, "natural_abundance_percent": 4.6832, "tests_on_radicals": {"with s-like spin": {"all_electron_a_in_HSE06_MHz": -416, "VASP's_error_percent": {"HSE06": 1, "r²SCAN": -5, "PBEsol": 2}}, "with pure p spin": {"all_electron_a_in_HSE06_MHz": -145, "VASP's_error_percent": {"HSE06": 3, "r²SCAN": -15, "PBEsol": 8}}, "VASP's_error_in_b_in_HSE06_percent": -1}}, "¹⁷O": {"I": "5/2", "γ/2π_MHz/T": -5.774, "Q_barn": -0.0256, "natural_abundance_percent": 0.038, "tests_on_radicals": {"with s-like spin": {"all_electron_a_in_HSE06_MHz": -275, "VASP's_error_percent": {"HSE06": 3, "r²SCAN": 15, "PBEsol": 6}}, "with pure p spin": {"all_electron_a_in_HSE06_MHz": -58.8, "VASP's_error_percent": {"HSE06": 5, "r²SCAN": 69, "PBEsol": 19}}, "VASP's_error_in_b_in_HSE06_percent": 2}}}, "about_the_shells": "No symmetry was imposed on the runs. The approximate point group has those of the crystal's operations that keep the nearby atoms within 0.07 Å (0.2 Å in a flexible network, if its bonds match), and the main spins and their couplings within 15%, in HSE06 or on a mesh if one was run. Spins and tensors are averaged over it, since the supercell and its k-point often have less symmetry than the defect. Where they split like nuclei by more than that, the group found is too low. A shell is the nuclei of one element that lie about as far from the defect's middle and whose principal values match within about 5% of the largest, by symmetry or by chance. Its values are their mean, and its place, neighbours and axis are those of one of them. Only the defect's own atoms, those with the most spin and the most strongly coupled are given, and none that lies nearly as close to the defect's image in the next cell. The values are for one frozen structure, whose spin can be gathered on fewer atoms than ESR finds. A real centre that hops or tunnels between like distortions shows their average, and one on another of the host's sites may differ.", "approximate_point_group": "C1", "shells": [{"nucleus": "¹⁷⁷Hf", "count": 1, "role": "the defect's own and the one with the most spin in HSE06", "place_Å": "0.26 -0.54 0.25", "neighbours": "3 O at 1.96 to 1.97 Å and 1 Si at 2.62 Å", "spin_on_each_atom": {"HSE06": 0.54, "DD-PBE0": 0.558, "r²SCAN": 0.527, "PBEsol": 0.488}, "spin_in_its_sphere_in_HSE06": {"s": 0.004, "p": 0.012, "d": 0.359}, "isotropic_a_MHz": {"HSE06": 26.7, "DD-PBE0": 21.5, "r²SCAN": 52.0}, "axial_b_MHz": {"HSE06": 19.5, "DD-PBE0": 19.8, "r²SCAN": 18.1, "PBEsol": 18.7}, "principal_values_in_HSE06_MHz": [65.7, 23.4, -9.03]}, {"nucleus": "²⁹Si", "count": 1, "place_Å": "-1.05 1.10 -1.32", "from_the_nearest_atom_with_the_most_spin_Å": 2.62, "neighbours": "3 O at 1.68 Å and 1 Hf at 2.62 Å", "spin_on_each_atom": {"HSE06": 0.166, "DD-PBE0": 0.161, "r²SCAN": 0.167, "PBEsol": 0.168}, "spin_in_its_sphere_in_HSE06": {"s": -0.007, "p": 0.016, "d": 0.017}, "isotropic_a_MHz": {"HSE06": 74.8, "DD-PBE0": 84.7, "r²SCAN": 70.4, "PBEsol": 47.9}, "axial_b_MHz": {"HSE06": -9.68, "DD-PBE0": -9.26, "r²SCAN": -10.5, "PBEsol": -9.88}, "principal_values_in_HSE06_MHz": [89.1, 79.8, 55.4], "axis_of_b_in_HSE06": "0.76 -0.39 -0.52"}, {"nucleus": "¹⁷O", "count": 1, "place_Å": "-0.39 1.79 -2.70", "from_the_nearest_atom_with_the_most_spin_Å": 3.82, "neighbours": "2 Si at 1.59 to 1.68 Å", "spin_on_each_atom": {"HSE06": 0.022, "DD-PBE0": 0.021, "r²SCAN": 0.025, "PBEsol": 0.024}, "spin_in_its_sphere_in_HSE06": {"s": 0.003, "p": 0.008}, "isotropic_a_MHz": {"HSE06": -25.5, "DD-PBE0": -23.9, "r²SCAN": -29.9, "PBEsol": -25.3}, "core's_part_of_a_in_HSE06_MHz": 1.03, "axial_b_MHz": {"HSE06": -2.21, "DD-PBE0": -2.14, "r²SCAN": -2.59, "PBEsol": -2.34}, "principal_values_in_HSE06_MHz": [-29.9, -23.6, -22.9], "axis_of_b_in_HSE06": "-0.47 0.70 -0.54", "quadrupole_coupling_eQVzz/h_MHz": {"HSE06": -4.91, "DD-PBE0": -5.0, "r²SCAN": -4.67, "PBEsol": -4.63}, "η_in_HSE06": 0.35}, {"nucleus": "¹⁷O", "count": 1, "place_Å": "-0.23 1.76 2.85", "from_the_nearest_atom_with_the_most_spin_Å": 3.5, "neighbours": "2 Si at 1.61 to 1.62 Å", "spin_on_each_atom": {"HSE06": 0.036, "DD-PBE0": 0.035, "r²SCAN": 0.036, "PBEsol": 0.04}, "spin_in_its_sphere_in_HSE06": {"s": 0.002, "p": 0.004}, "isotropic_a_MHz": {"HSE06": -17.1, "DD-PBE0": -15.1, "r²SCAN": -20.4, "PBEsol": -27.0}, "core's_part_of_a_in_HSE06_MHz": 0.39, "axial_b_MHz": {"HSE06": -1.05, "DD-PBE0": -1.09, "r²SCAN": -1.23, "PBEsol": -0.87}, "principal_values_in_HSE06_MHz": [-19.2, -16.1, -16.0], "axis_of_b_in_HSE06": "0.21 0.46 0.86", "quadrupole_coupling_eQVzz/h_MHz": {"HSE06": -5.38, "DD-PBE0": -5.47, "r²SCAN": -5.15, "PBEsol": -5.09}, "η_in_HSE06": 0.25}, {"nucleus": "¹⁷O", "count": 1, "place_Å": "-2.07 2.35 -0.85", "from_the_nearest_atom_with_the_most_spin_Å": 3.87, "neighbours": "2 Si at 1.59 to 1.68 Å", "spin_on_each_atom": {"HSE06": 0.023, "DD-PBE0": 0.022, "r²SCAN": 0.025, "PBEsol": 0.026}, "spin_in_its_sphere_in_HSE06": {"s": 0.001, "p": 0.009}, "isotropic_a_MHz": {"HSE06": -9.35, "DD-PBE0": -8.3, "r²SCAN": -10.8, "PBEsol": -12.8}, "core's_part_of_a_in_HSE06_MHz": 1.56, "axial_b_MHz": {"HSE06": -2.63, "DD-PBE0": -2.53, "r²SCAN": -2.91, "PBEsol": -2.61}, "principal_values_in_HSE06_MHz": [-14.6, -7.06, -6.39], "axis_of_b_in_HSE06": "0.23 -0.67 0.71", "quadrupole_coupling_eQVzz/h_MHz": {"HSE06": -4.87, "DD-PBE0": -4.96, "r²SCAN": -4.61, "PBEsol": -4.61}, "η_in_HSE06": 0.35}, {"nucleus": "¹⁷O", "count": 1, "place_Å": "-3.22 -0.63 1.07", "from_the_nearest_atom_with_the_most_spin_Å": 3.58, "neighbours": "2 Si at 1.60 to 1.62 Å", "spin_on_each_atom": {"HSE06": 0.032, "DD-PBE0": 0.031, "r²SCAN": 0.032, "PBEsol": 0.033}, "spin_in_its_sphere_in_HSE06": {"s": 0.001, "p": 0.004}, "isotropic_a_MHz": {"HSE06": -12.1, "DD-PBE0": -10.9, "r²SCAN": -14.7, "PBEsol": -16.7}, "core's_part_of_a_in_HSE06_MHz": 0.49, "axial_b_MHz": {"HSE06": -1.05, "DD-PBE0": -1.05, "r²SCAN": -1.22, "PBEsol": -0.89}, "principal_values_in_HSE06_MHz": [-14.2, -11.1, -10.9], "axis_of_b_in_HSE06": "0.72 0.57 -0.39", "quadrupole_coupling_eQVzz/h_MHz": {"HSE06": -5.47, "DD-PBE0": -5.55, "r²SCAN": -5.23, "PBEsol": -5.19}, "η_in_HSE06": 0.1}, {"nucleus": "²⁹Si", "count": 1, "place_Å": "-2.22 -1.11 2.25", "from_the_nearest_atom_with_the_most_spin_Å": 3.23, "neighbours": "4 O at 1.58 to 1.63 Å", "spin_on_each_atom": {"HSE06": 0.009, "DD-PBE0": 0.009, "r²SCAN": 0.009, "PBEsol": 0.011}, "spin_in_its_sphere_in_HSE06": {"s": 0.001, "p": 0.002, "d": 0.001}, "isotropic_a_MHz": {"HSE06": -12.3, "DD-PBE0": -12.9, "r²SCAN": -11.8, "PBEsol": -8.43}, "axial_b_MHz": {"HSE06": -0.86, "DD-PBE0": -0.85, "r²SCAN": -0.86, "PBEsol": -0.85}, "principal_values_in_HSE06_MHz": [-14.0, -11.8, -11.1], "axis_of_b_in_HSE06": "0.80 -0.55 -0.24"}, {"nucleus": "¹⁷O", "count": 1, "place_Å": "-0.76 -1.42 1.70", "from_the_nearest_atom_with_the_most_spin_Å": 1.97, "neighbours": "1 Si at 1.58 Å and 1 Hf at 1.97 Å", "spin_on_each_atom": {"HSE06": 0.047, "DD-PBE0": 0.047, "r²SCAN": 0.048, "PBEsol": 0.048}, "spin_in_its_sphere_in_HSE06": {"p": 0.009}, "isotropic_a_MHz": {"HSE06": -0.63, "DD-PBE0": -1.08, "r²SCAN": -4.17, "PBEsol": 1.16}, "core's_part_of_a_in_HSE06_MHz": 1.84, "axial_b_MHz": {"HSE06": -4.23, "DD-PBE0": -4.27, "r²SCAN": -4.19, "PBEsol": -4.2}, "principal_values_in_HSE06_MHz": [-9.1, 4.17, 3.02], "axis_of_b_in_HSE06": "0.85 -0.53 0.02", "quadrupole_coupling_eQVzz/h_MHz": {"HSE06": -2.46, "DD-PBE0": -2.54, "r²SCAN": -2.25, "PBEsol": -2.26}, "η_in_HSE06": 0.27}], "agreement_between_methods": {"about": "Each is against HSE06. The overlap is 1 − Σ|s − s′|/Σ(|s| + |s′|) over all atoms, and is 1 where their spins are the same. The counts and the mean are over the shells above that have a principal value of 5 MHz or more in HSE06, and the mean is of the changes' sizes, in the principal value whose axis lies nearest to that of HSE06's largest.", "DD-PBE0": {"overlap_of_the_atoms'_spins": 0.98, "shells_with_the_same_sign_of_a": "8 of 8", "same_strongest_shell": true, "mean_change_in_the_largest_principal_value_percent": 8}, "r²SCAN": {"overlap_of_the_atoms'_spins": 0.99, "shells_with_the_same_sign_of_a": "8 of 8", "same_strongest_shell": false, "mean_change_in_the_largest_principal_value_percent": 19}, "PBEsol": {"overlap_of_the_atoms'_spins": 0.95, "shells_with_the_same_sign_of_a": "7 of 8", "same_strongest_shell": false, "mean_change_in_the_largest_principal_value_percent": 25}}, "host_crystal": {"space_group": "P3_221", "primitive_cell_Å": ["4.9192 0.0000 0.0000", "-2.4596 4.2602 0.0000", "0.0000 0.0000 5.4160"], "supercell_matrix": [[-2, 1, 0], [-2, -3, 0], [2, 1, 2]], "nearest_image_Å": 13}, "run_times": ["a rough start in PBEsol or PBEsol+U, an HSE06 relaxation, and the couplings in HSE06 and then in the three other methods, in VASP (143 atoms): 5,728 s on 16 vCPUs (AMD EPYC)."]}